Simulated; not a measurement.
{"formula": "Ti2Mn2CoRhGe2", "space_group": "P-4m2", "property": "relaxed structure and formation energy", "method": {"name": "r²SCAN", "program": "dft", "known_error": "On alloys and other crystals with few anions or none in our tests, it missed measured formation enthalpies by 0.05 eV per atom and volumes by 1.5% on average. Its competing phases and elements may have used any of our builds. Put on one zero, their energies agreed within 0.13 meV per atom in nine of ten, but about one magnetic run in fifty ended in another state."}, "notes": ["A learned potential took the relaxation's first steps, and DFT finished it. No distortion of lower symmetry was looked for, except any that an order of spins or orbitals brings, so the crystal may be unstable against one.", "The hull is built from a list of measured and predicted phases of these elements, in the same method. Most of those were relaxed by a learned potential and then loosely by DFT, which in a few left the potential's cell as it was.", "In our tests the cohesive energies of 22 transition metals missed by 0.4 eV per atom on average, and a compound carries its elements' errors in proportion.", "A label such as Mn1 counts that element's sites, in the structure's order.", "Our list of phases has no other structure of this formula, so none was compared.", "r²SCAN puts the magnetic metals Cr, Fe and Co too low in energy beside many of their compounds, so one that has been made can seem unstable, most of all where that element is among its competing phases. In our tests, the formation energies of CoSb, Co₂P, Zr₂Co, HfCo₂, FeGe, FeSi and Cr₃Si lay about 0.1 to 0.2 eV per atom above measured ones, but those of Pt's alloys with Cr or Fe (CrPt₃, FePt, FePt₃ and Fe₃Pt) lay about as far below.", "In an intermetallic compound, boride, carbide or silicide of a transition metal, the gap in r²SCAN can be too wide as well as too narrow."], "caution": "Some of these results are doubtful; see the notes after them.", "values": {"formation_energy_eV_per_atom": -0.418, "energy_above_hull_meV_per_atom": 170, "cohesive_energy_eV_per_atom": 4.64, "band_gap_eV": 0.09, "gap_is_direct": false, "least_direct_gap_eV": 0.16, "density_g_per_cm3": 8.47, "volume_Å3_per_atom": 12.57, "magnetic_order": "none", "dimensions_of_bonding": 3, "is_polar": false, "nearest_neighbours_Å": {"Co–Ge": 2.51, "Mn–Ge": 2.51, "Ti–Mn": 2.52, "Ti–Rh": 2.55}, "neighbours": {"Ti": "4 Mn (2 at 2.52 and 2 at 2.55 Å), 2 Co at 2.52 Å, 2 Rh at 2.55 Å and 6 Ge (1 at 2.86, 4 at 2.93 and 1 at 3.01 Å)", "Mn1": "4 Ge at 2.51 Å, 4 Ti at 2.52 Å, 4 Co at 2.93 Å and 2 Rh at 2.93 Å", "Mn2": "4 Ti at 2.55 Å, 4 Ge at 2.56 Å, 4 Rh at 2.93 Å and 2 Co at 2.93 Å", "Co": "4 Ge at 2.51 Å, 4 Ti at 2.52 Å and 6 Mn at 2.93 Å", "Rh": "4 Ti at 2.55 Å, 4 Ge at 2.56 Å and 6 Mn at 2.93 Å", "Ge": "4 Mn (2 at 2.51 and 2 at 2.56 Å), 2 Co at 2.51 Å, 2 Rh at 2.56 Å and 6 Ti (1 at 2.86, 4 at 2.93 and 1 at 3.01 Å)"}, "lowest_mixture_of_other_formulas": [{"formula": "TiRhGe", "space_group": "Ima2", "share_of_atoms": 0.375, "formation_energy_eV_per_atom": -0.833, "structure_is_from": "the Materials Project"}, {"formula": "TiMnGe", "space_group": "P-62m", "share_of_atoms": 0.3, "formation_energy_eV_per_atom": -0.582, "structure_is_from": "the Materials Project"}, {"formula": "Mn2Co", "space_group": "I4/mmm", "share_of_atoms": 0.225, "formation_energy_eV_per_atom": -0.227, "structure_is_from": "our own calculations"}, {"formula": "Co2TiGe", "space_group": "Fm-3m", "share_of_atoms": 0.1, "formation_energy_eV_per_atom": -0.504, "structure_is_from": "the Materials Project"}], "energy_above_that_mixture_meV_per_atom": 170}, "structure": {"cell": {"a": 4.14, "c": 5.868}, "sites": [["Ti", "2g", 0, 0.5, 0.2448], ["Mn", "1a", 0, 0, 0], ["Mn", "1c", 0.5, 0.5, 0.5], ["Co", "1b", 0.5, 0.5, 0], ["Rh", "1d", 0, 0, 0.5], ["Ge", "2g", 0, 0.5, 0.7581]], "relaxed_in": "r²SCAN", "before_relaxation": {"source": "a calculated one from the Open Quantum Materials Database", "space_group": "P-4m2", "cell": {"a": 4.168, "c": 5.901}, "sites": [["Ti", "2g", 0, 0.5, 0.2442], ["Mn", "1a", 0, 0, 0], ["Mn", "1c", 0.5, 0.5, 0.5], ["Co", "1b", 0.5, 0.5, 0], ["Rh", "1d", 0, 0, 0.5], ["Ge", "2g", 0, 0.5, 0.7576]]}}, "notes_on_the_results": {"notes": ["With a gap as narrow as this crystal's, r²SCAN can put the wrong valley lowest, as it does in Ge.", "The formation energy is relative to ω-Ti (lower in r²SCAN than its usual form), antiferromagnetic δ-Mn (lower in r²SCAN than its usual form), ferromagnetic fcc Co (lower in r²SCAN than its usual form), fcc Rh and diamond Ge.", "This is the lowest state found from seven collinear starts. With the two compared states relaxed and with the full k-points, the best magnetic state is antiferromagnetic, with moments of up to 3.0 μB, and lies 51 meV per Mn or Co atom higher.", "The band gap is indirect, from Γ to M. The least direct gap lies at Γ."]}, "run_times": {"relaxation_and_ground_state": ["The learned potential PET-OMat, first guess at the structure, which DFT may not use (8 atoms): 9 s on 4 vCPUs (AMD EPYC).", "r²SCAN single point, 14 runs: from 10 s (8 atoms, 490 k-points, light settings) to 64 s (16 atoms, 245 k-points, spin-polarised, light settings) on 4 vCPUs (AMD EPYC), summing to 5.2 min.", "r²SCAN single point, 10 runs (16 atoms, spin-polarised): from 16 s (200 k-points, light settings) to 66 s (400 k-points) on 16 vCPUs (AMD EPYC), summing to 5.1 min.", "r²SCAN relaxation (8 atoms, 392 k-points, 5 steps): 19 s on 4 vCPUs (AMD EPYC).", "r²SCAN relaxation, 4 runs (16 atoms, spin-polarised): from 32 s (200 k-points, 4 steps) to 1.7 min (180 k-points, 10 steps) on 16 vCPUs (AMD EPYC), summing to 4.5 min.", "r²SCAN single point, 2 runs (8 atoms, spin-polarised, light settings): 53 s (392 k-points) and 57 s (400 k-points) on 4 vCPUs (AMD EPYC).", "r²SCAN single point with band energies, 2 runs (8 atoms, 490 k-points): 14 s (bands at 12 k-points) and 31 s (bands at 207 k-points) on 4 vCPUs (AMD EPYC).", "Together these used 3.1 vCPU-hours."]}}